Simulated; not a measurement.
{"formula": "In2CrZr2S6", "space_group": "C2/m", "property": "relaxed structure and formation energy", "method": {"name": "r²SCAN", "program": "dft", "known_error": "On compounds other than oxides and halides in our tests, it missed measured formation enthalpies by 0.06 eV per atom and volumes by 1.6% on average. Its competing phases and elements may have used any of our builds. Put on one zero, their energies agreed within 0.13 meV per atom in nine of ten, but about one magnetic run in fifty ended in another state."}, "notes": ["A learned potential took the relaxation's first steps, and DFT finished it. No distortion of lower symmetry was looked for, except any that an order of spins or orbitals brings, so the crystal may be unstable against one.", "The hull is built from a list of measured and predicted phases of these elements, in the same method. Most of those were relaxed by a learned potential and then loosely by DFT, which in a few left the potential's cell as it was.", "In our tests the cohesive energies of 22 transition metals missed by 0.4 eV per atom on average, and a compound carries its elements' errors in proportion.", "A label such as S1 counts that element's sites, in the structure's order.", "Our list of phases has no other structure of this formula, so none was compared.", "Its gap is called direct or indirect in the zone of the magnetic cell, which is twice as large as the crystal's primitive cell and folds its bands.", "r²SCAN can choose the wrong magnetic order, or give one to a crystal that really has none."], "caution": "Some of these results are doubtful; see the notes after them.", "values": {"formation_energy_eV_per_atom": -1.231, "energy_above_hull_meV_per_atom": 51, "cohesive_energy_eV_per_atom": 4.63, "band_gap_eV": 0.1, "gap_is_direct": false, "least_direct_gap_eV": 0.25, "density_g_per_cm3": 4.17, "volume_Å3_per_atom": 23.76, "magnetic_order": "antiferromagnetic", "kind_of_order_is_decided_in_this_method": true, "net_moment_μB_per_formula_unit": 0.0, "dimensions_of_bonding": 3, "is_polar": false, "nearest_neighbours_Å": {"Cr–S": 2.45, "Zr–S": 2.56, "In–S": 3.09}, "neighbours": {"In": "6 S (2 at 3.09, 2 at 3.10 and 2 at 3.14 Å) and 3 In (1 at 3.65 and 2 at 3.68 Å)", "Cr": "6 S (2 at 2.45 and 4 at 2.60 Å) [CrS₆ octahedron]", "Zr": "6 S (2 at 2.56, 2 at 2.57 and 2 at 2.59 Å) [ZrS₆ octahedron]", "S1": "1 Cr at 2.45 Å, 2 Zr at 2.59 Å and 2 In at 3.14 Å", "S2": "2 Zr at 2.56 and 2.57 Å, 1 Cr at 2.60 Å and 2 In at 3.09 and 3.10 Å"}, "shortest_distances_of_other_pairs_Å": {"Zr–Zr": 3.63, "Cr–Zr": 3.64}, "lowest_mixture_of_other_formulas": [{"formula": "Zr5S8", "space_group": "R-3m", "share_of_atoms": 0.473, "formation_energy_eV_per_atom": -1.854, "structure_is_by_analogy": true}, {"formula": "InS", "space_group": "P6_3/mmc", "share_of_atoms": 0.267, "formation_energy_eV_per_atom": -0.707, "structure_is_by_analogy": true}, {"formula": "Cr3S4", "space_group": "C2/m", "share_of_atoms": 0.212, "formation_energy_eV_per_atom": -1.019, "structure_is_from": "the Materials Project"}, {"formula": "In", "share_of_atoms": 0.049}], "energy_above_that_mixture_meV_per_atom": 51}, "structure": {"cell": {"a": 6.346, "b": 11.029, "c": 7.746, "beta": 105.43}, "sites": [["In", "4g", 0, 0.1656, 0], ["Cr", "2c", 0, 0, 0.5], ["Zr", "4h", 0, 0.33, 0.5], ["S", "4i", 0.26, 0, 0.3156], ["S", "8j", 0.2359, 0.1672, 0.6986]], "relaxed_in": "r²SCAN", "before_relaxation": {"source": "a calculated one from the Alexandria database", "space_group": "C2/m", "cell": {"a": 6.235, "b": 10.79, "c": 7.933, "beta": 106.25}, "sites": [["In", "4g", 0, 0.1735, 0], ["Cr", "2c", 0, 0, 0.5], ["Zr", "4h", 0, 0.3323, 0.5], ["S", "4i", 0.246, 0, 0.3075], ["S", "8j", 0.2287, 0.159, 0.6937]]}}, "notes_on_the_results": {"notes": ["Through its 6 S, In shares edges with 3 In, 2 Cr and 4 Zr, and corners with 2 Cr and 4 Zr. Through its 6 S, Cr shares edges with 4 In and 6 Zr, and corners with 4 In. Through its 6 S, Zr shares edges with 4 In, 3 Cr and 3 Zr, and corners with 4 In.", "The formation energy is relative to tetragonal In, antiferromagnetic bcc Cr, ω-Zr (lower in r²SCAN than its usual form) and orthorhombic S₈.", "The InS in the mixture lies 5 meV per atom below a measured form, which is in space group Pnnm (COD 1540925).", "Calculated moments can open a gap as narrow as this crystal's in one that is really a metal, as r²SCAN's do in TaSe₂, though a real gap may also be wider."]}, "run_times": {"relaxation_and_ground_state": ["The learned potential PET-OMat, first guess at the structure, which DFT may not use (11 atoms): 11 s on 4 vCPUs (AMD EPYC).", "r²SCAN single point (11 atoms, 45 k-points, spin-polarised): 16 s on 4 vCPUs (AMD EPYC).", "r²SCAN single point, 9 runs (spin-polarised, light settings): from 9 s (11 atoms, 180 k-points) to 26 s (22 atoms, 90 k-points) on 16 vCPUs (AMD EPYC), summing to 2.5 min.", "r²SCAN relaxation, 3 runs (spin-polarised): from 31 s (11 atoms, 384 k-points, 2 steps) to 53 s (22 atoms, 192 k-points, 4 steps) on 16 vCPUs (AMD EPYC), summing to 2.2 min.", "r²SCAN single point with band energies, 3 runs (22 atoms, 192 k-points, spin-polarised): from 32 s (bands at 10 k-points) to 66 s (bands at 96 k-points) on 16 vCPUs (AMD EPYC), summing to 2.5 min.", "Together these used 1.9 vCPU-hours."]}}